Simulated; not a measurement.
{"property": "formation energy and charge levels of a defect in a 2D semiconductor or insulator", "host": "monolayer HfS₂ (1T)", "formula": "HfS2", "defect": "Cl on a site of S beside a vacancy on a site of S across the layer", "symbol": "Cl_S–v_S(across)", "series": ["Atoms on a site of S, beside a vacancy on a site of S across the layer, in monolayer HfS₂, with what is put in changing", "Monolayers with Cl on the site of an anion beside a vacancy on the site of an anion across the layer, with the host changing"], "method": "Plane-wave PAW DFT in our DFT code, on a free-standing monolayer that repeats only in its plane, with no symmetry and no vibrations. r²SCAN+rVV10 made 62 rough relaxations in a cell of 36 sites at one k-point, from different sites, remade bonds, random moves and net spins, and from the lowest neutral shapes among 120 relaxations in a learned potential. The search had no starts from the learned potential PET-MAD. In 3,051 other cases its starts gave a neutral form over 0.1 eV (4% of a typical gap) below the other first starts' in 1.0%, and such a form of another defect in 2.4%. That test covered only neutral states. r²SCAN+rVV10 relaxed the lowest few at each charge in the main cell of 108 sites at Γ, and HSE06, which has no dispersion here, relaxed the lowest few of those, and each charge's shape at the next. r²SCAN+rVV10 also tried HSE06's lowest. rev-vdW-DF2 relaxed only r²SCAN+rVV10's lowest, or failing that HSE06's. Each of these three functionals has its own lattice, which is held. Forces were brought under 0.025 eV/Å. The charges from −2 to +2 were tried. The screened hybrid is a single point on HSE06's structure. It is r²SCAN with a share of exact exchange that follows the sheet's calculated screening, from 10% at short range to 100% at long range. Spin–orbit coupling is only in the values that name it, which are single points with any moment along the normal. Each listed charge's lowest state in the main cell was tested by our DFT code's search for lower electronic states. A charged cell is corrected to a lone defect by our own form of the dielectric-slab correction (after Komsa and others, Phys. Rev. X 4, 031044), with r²SCAN+rVV10's static polarisabilities and the far atoms' potentials. VASP 6.6.1 repeated r²SCAN+rVV10's structures as single points.", "lab_check_and_known_error": "This kind missed its lab check for levels, sites and ionisation energies, and passed it for the type of doping. The levels were measured by tunnelling in Mo and W dichalcogenides on substrates, while these sheets are free, and are themselves uncertain by 0.1 to 0.35 eV. With spin–orbit shifts added, HSE06's one-electron levels missed 21 measured depths by 0.30 eV on average (14% of the gap, against a mark of 10%), mostly by being shallower, and ordered 87% of clearly different pairs rightly. Its charge transition levels missed 12 by 0.29 eV (15%), the screened hybrid's by 0.27 (14%), and both ordered only 55% rightly. HSE06 had the measured type of doping in 24 of 26 cases, and the site, shape or spin in 10 of 14, some of them measured on thicker crystals, and two hosts' ionisation energies missed by 3% on average. Before doubtful measurements were set aside those were 25 of 29, 10 of 15 and, for three hosts, 6%. No formation energy was checked against a measurement. In r²SCAN+rVV10, and mostly in Mo and W dichalcogenides, a cell about twice as large moved formation energies and levels by 0.02 eV on average (under 1% of the mean energy or gap), though a shallow carrier's can move by 0.2. In that functional VASP repeated 49 formation energies to 0.02 eV on average (0.7% of their mean size), and 99 levels to under 0.01 eV (0.3% of the gap). In 59 cases from across this kind, a search with three times the starts found an HSE06 state that was over 0.1 eV lower (4% of a typical gap) at 10 of 195 charges, by up to 0.85 eV, though at none in a Mo or W dichalcogenide.", "definitions": "A defect counts as named while its guests stay near their sites and no other atom leaves its own by most of a bond. Other defects of the same atoms, such as swaps, weren't searched in full. Charge transition levels are thermodynamic, between the lowest shapes and spins found at each charge, and include the weakly screened energy of charging a sheet in vacuum. Of the band gaps, only the screened hybrid's and G₀W₀'s have that energy too, so a level just beyond another method's edge (a negative depth) can be inside a free sheet's gap. The screened hybrid's depths can be a few tenths of an eV too large, as its gap is mostly wider than G₀W₀'s and lacks spin–orbit coupling. A substrate or a dielectric would narrow the gap, and make donors and acceptors shallower. A carrier spreads over the cell if its mean weight on the outer half of the atoms is over 60% of that on all. A charge that is only such a carrier isn't counted, and a method that doesn't hold a charge has no value for its levels. A defect that is positive at mid-gap acts as a donor, and one that is negative as an acceptor, while a neutral one may still be a deep trap. There two charges are given where a level lies within 0.1 eV, and a neutral defect's spread carrier counts as given up. The screening length is 2π times the in-plane polarisability. One-electron levels are Kohn–Sham eigenvalues above that method's valence band, aligned by the far atoms with no charge correction. They're among the ten bands on either side of the last filled one, less those that spread over the cell. Without spin or spin–orbit coupling each holds two electrons. HSE06's solid reservoirs have r²SCAN+rVV10's cells, which are scaled to its own minimum unless they hold layers, chains or molecules. In a limit that is rich in one of the host's elements, the monolayer sets the other's, and no further compound is considered. A method in which the monolayer is unstable against its elements has no such limits. Heights count from the bent sheet, and nearest atoms are in Å from the defect's middle, with z along the normal. Moments are Hirshfeld's. A small v is a vacancy.", "notes": ["In r²SCAN+rVV10 neutral Cl_S–v_S(across) is metastable, since the same atoms are lower as another defect, which is described at the end. No barrier between them was calculated, and no other neutral value is of that form.", "Cl_S–v_S(across)(+2) ended with another shape in rev-vdW-DF2 than it started with.", "Cl_S–v_S(across)(+1) is counted, in r²SCAN+rVV10 and the runs that start from it, with a net spin of 2 μB.", "Cl_S–v_S(across)(+1) has another spin within 0.05 eV in HSE06, so its spin is undecided.", "Cl_S–v_S(across)(+1) ended with another shape in rev-vdW-DF2 than it started with.", "Cl_S–v_S(across)(0) has another spin within 0.05 eV in HSE06, so its spin is undecided.", "Cl_S–v_S(across)(0) ended with another shape in rev-vdW-DF2 than it started with.", "At the charge -1, r²SCAN+rVV10 didn't hold a further electron at the defect.", "At the charge -2, r²SCAN+rVV10 didn't hold a further electron at the defect.", "The charge +3 wasn't tried, and may be stable too."], "host_values": {"lattice_constants_Å": {"HSE06": [3.649], "r²SCAN+rVV10": [3.633], "rev-vdW-DF2": [3.629]}, "bonds_in_HSE06_Å": {"Hf–S": [2.55]}, "band_gap_eV": {"HSE06": 2.18, "screened hybrid": 3.05, "r²SCAN+rVV10": 1.63, "rev-vdW-DF2": 1.22, "r²SCAN+rVV10 with spin–orbit coupling": 1.56, "G₀W₀ from r²SCAN, on HSE06's structure": 3.04}, "valence_band_from_the_vacuum_eV": {"HSE06": -7.06, "screened hybrid": -7.5, "r²SCAN+rVV10": -6.71, "rev-vdW-DF2": -6.52, "r²SCAN+rVV10 with spin–orbit coupling": -6.64}, "static_screening_length_in_r²SCAN+rVV10_Å": 101.8, "carriers_trapped_by_the_perfect_sheet": {"about": "In the same cells and methods, the sheet with no defect was searched for a pair of holes or of electrons that traps itself, from joined atoms and broken bonds, and in HSE06 for a single carrier, from a few distortions. A positive depth means that they are lower trapped than in the band, and a negative one that the state is metastable. No barrier to trapping was calculated, and none of this was checked against a measurement.", "states": [{"carriers": "two holes", "structure_in_HSE06": "Of the host's atoms, these have drawn together: S–S from 3.65 to 2.09 Å. Of the host's atoms, these have drawn apart: Hf–S from 2.55 to 3.66 Å (×2). The sheet bends by 0.2 Å across the cell.", "transition": "(+2/0)", "above_the_valence_band_eV": {"HSE06": -0.27, "screened hybrid": 0.06, "r²SCAN+rVV10": -0.7}}]}, "formation_energy_eV_per_formula_unit": {"HSE06": -5.32, "r²SCAN+rVV10": -5.21, "rev-vdW-DF2": -4.72}}, "formation_energy_when_neutral_eV": {"caution": "Some of these results are doubtful; see the notes after them.", "from Cl₂ gas and α-S": {"HSE06": 4.44, "r²SCAN+rVV10": 3.99, "rev-vdW-DF2": 3.28, "r²SCAN+rVV10 in VASP": 4.03}, "on the two limits": "They are lower bounds, since a guest's own compounds with the host's elements may form first, which can raise them by several eV.", "Hf-rich, with Cl from Cl₂ gas": {"HSE06": -0.87, "r²SCAN+rVV10": -1.22, "rev-vdW-DF2": -1.44}, "S-rich, with Cl from Cl₂ gas": {"HSE06": 4.44, "r²SCAN+rVV10": 3.99, "rev-vdW-DF2": 3.28}, "notes_on_the_results": {"caution": ["A carrier spreads over the cell, so this value depends on the cell's size. In r²SCAN+rVV10 it moves by +0.19 eV from Γ to the zone's boundary. At the charge 0 the same atoms were 0.1 eV lower as another defect, in r²SCAN+rVV10, which isn't counted."]}}, "energy_to_part_it_into_its_two_neutral_defects_eV": {"HSE06": -0.24, "r²SCAN+rVV10": -0.31, "rev-vdW-DF2": -0.33}, "charge_with_the_Fermi_level_at_mid_gap": {"HSE06": "+2", "screened hybrid": "+2", "r²SCAN+rVV10": "+2", "rev-vdW-DF2": "+2 or +1"}, "charges_stable_within_the_gap": {"HSE06": [2, 1, 0], "screened hybrid": [2, 1, 0]}, "charge_transition_levels": [{"transition": "(+2/+1)", "caution": "Some of these results are doubtful; see the notes after them.", "from_the_vacuum_eV": {"HSE06": -5.53, "screened hybrid": -5.52, "r²SCAN+rVV10": -5.67, "rev-vdW-DF2": -5.88, "r²SCAN+rVV10 with spin–orbit coupling": -5.67, "r²SCAN+rVV10 in VASP": -5.68}, "above_the_valence_band_eV": {"HSE06": 1.53, "screened hybrid": 1.98, "r²SCAN+rVV10": 1.03, "rev-vdW-DF2": 0.63, "r²SCAN+rVV10 with spin–orbit coupling": 0.97}, "below_the_conduction_band_eV": {"HSE06": 0.65, "screened hybrid": 1.08, "r²SCAN+rVV10": 0.59, "rev-vdW-DF2": 0.59, "r²SCAN+rVV10 with spin–orbit coupling": 0.59}, "notes_on_the_results": {"caution": ["In r²SCAN+rVV10, rev-vdW-DF2, r²SCAN+rVV10 with spin–orbit coupling and r²SCAN+rVV10 in VASP a carrier spreads over the cell, unlike in HSE06. At the charge +1, r²SCAN+rVV10 has another shape or spin than HSE06, and rev-vdW-DF2 starts from that."]}}, {"transition": "(+1/0)", "caution": "Some of these results are doubtful; see the notes after them.", "from_the_vacuum_eV": {"HSE06": -5.14, "screened hybrid": -5.1, "r²SCAN+rVV10": -5.32, "rev-vdW-DF2": -5.51, "r²SCAN+rVV10 with spin–orbit coupling": -5.31, "r²SCAN+rVV10 in VASP": -5.32}, "above_the_valence_band_eV": {"HSE06": 1.92, "screened hybrid": 2.4, "r²SCAN+rVV10": 1.39, "rev-vdW-DF2": 1.01, "r²SCAN+rVV10 with spin–orbit coupling": 1.33}, "below_the_conduction_band_eV": {"HSE06": 0.26, "screened hybrid": 0.66, "r²SCAN+rVV10": 0.24, "rev-vdW-DF2": 0.21, "r²SCAN+rVV10 with spin–orbit coupling": 0.23}, "notes_on_the_results": {"caution": ["A carrier spreads over the cell, so this is a shallow, band-like level whose depth is mostly set by the cell's size, above all in the screened hybrid. In r²SCAN+rVV10 it moves by +0.05 eV from Γ to the zone's boundary. At the charge +1, r²SCAN+rVV10 has another shape or spin than HSE06, and rev-vdW-DF2 starts from that. At the charge 0 the same atoms were 0.1 eV lower as another defect, in r²SCAN+rVV10, which isn't counted."]}}], "agreement_of_the_methods": "HSE06, r²SCAN+rVV10 and rev-vdW-DF2 agree on the sign of the formation energy from the elements, and span 1.16 eV, or 26% of the largest. HSE06, screened hybrid, r²SCAN+rVV10 and rev-vdW-DF2 agree on its charge at mid-gap, though a level lies close to there. From the vacuum, the 4 functionals' (+2/+1) levels span 0.36 eV, or 16% of HSE06's gap. From the vacuum, the 4 functionals' (+1/0) levels span 0.41 eV, or 19% of HSE06's gap.", "states": [{"charge": 2, "method": "HSE06", "net_spin_μB": 1, "structure": "One Cl lies 0.10 Å outwards from a site of S, with 3 Hf at 2.67 (×2) and 2.78 Å. A site of S is empty, and around it Hf–Hf is 3.90 (×2) and 3.99 Å, against 3.65 Å in the perfect sheet. The two sites are 3.55 Å apart. The sheet bends by 0.2 Å across the cell.", "largest_moments_μB": ["Hf 0.26", "Hf 0.26", "Hf 0.16"], "Bader_charges_e": ["Cl -0.75"], "one_electron_levels_in_the_gap_eV": {"HSE06": ["1.35: up, filled, 64% on Hf, 31% on S, 6% on Cl"], "r²SCAN+rVV10 with spin–orbit coupling": ["1.06: filled"]}, "charge_correction_eV": 1.87, "nearest_atoms": ["Cl -0.93 0.53 1.61", "Hf -0.99 -1.73 0.19", "Hf 1.00 1.73 0.19", "Hf -2.86 1.65 -0.05", "Hf 2.91 -1.68 0.32", "S -0.83 2.51 -1.32", "S -2.59 -0.53 -1.32", "S 2.73 -3.60 -1.28", "S 4.48 -0.56 -1.28", "S 2.71 2.56 -1.32", "S -0.86 -3.63 -1.32", "S 0.91 -2.61 1.56", "S 2.71 0.52 1.56", "S -2.73 3.67 1.43", "S -4.54 0.53 1.43", "S 0.91 3.73 1.52", "S -2.78 -2.65 1.52"], "next_states_found": [{"higher_by_eV": {"HSE06": 0.11}, "net_spin_μB": 1, "structure": "One Cl lies 0.08 Å sideways from a site of S, with 3 Hf at 2.65 (×2) and 2.83 Å. A site of S is empty, and around it Hf–Hf is 4.21 (×2) and 4.37 Å, against 3.65 Å in the perfect sheet. The two sites are 3.56 Å apart. The sheet bends by 0.2 Å across the cell."}]}, {"charge": 1, "method": "HSE06", "net_spin_μB": 0, "structure": "One Cl lies 0.13 Å outwards and 0.07 Å sideways from a site of S, with 3 Hf at 2.68 (×2) and 2.74 Å. A site of S is empty, and around it Hf–Hf is 3.58 (×2) and 3.67 Å, against 3.65 Å in the perfect sheet. The two sites are 3.55 Å apart.", "Bader_charges_e": ["Cl -0.74"], "one_electron_levels_in_the_gap_eV": {"HSE06": ["1.43: filled, 70% on Hf, 26% on S"], "r²SCAN+rVV10 with spin–orbit coupling": ["1.01: filled"]}, "charge_correction_eV": 0.47, "nearest_atoms": ["Cl -0.94 0.54 1.61", "Hf -0.82 -1.65 0.08", "Hf 1.02 1.53 0.08", "Hf 2.77 -1.60 0.18", "Hf -2.82 1.63 -0.07", "S -0.83 2.51 -1.36", "S -2.59 -0.53 -1.36", "S 2.73 -3.62 -1.34", "S 4.50 -0.56 -1.34", "S 2.74 2.53 -1.37", "S -0.83 -3.64 -1.37", "S -2.72 3.65 1.43", "S -4.52 0.53 1.43", "S -2.67 -2.61 1.48", "S 0.92 3.62 1.48", "S 0.93 -2.68 1.56", "S 2.79 0.54 1.56"], "next_states_found": [{"higher_by_eV": {"HSE06": 0.02}, "net_spin_μB": 2, "structure": "One Cl lies 0.10 Å outwards from a site of S, with 3 Hf at 2.68 (×2) and 2.76 Å. A site of S is empty, and around it Hf–Hf is 3.90 (×2) and 3.99 Å, against 3.65 Å in the perfect sheet. The two sites are 3.55 Å apart."}]}, {"charge": 0, "method": "HSE06", "net_spin_μB": 3, "structure": "One Cl lies 0.09 Å outwards from a site of S, with 3 Hf at 2.68 (×2) and 2.76 Å. A site of S is empty, and around it Hf–Hf is 3.88 (×2) and 3.99 Å, against 3.65 Å in the perfect sheet. The two sites are 3.55 Å apart.", "largest_moments_μB": ["Hf 0.33", "Hf 0.33", "Hf 0.22", "Hf 0.07", "Hf 0.07", "Hf 0.07", "Hf 0.07"], "Bader_charges_e": ["Cl -0.76"], "electrons_spread_over_the_cell": 2, "one_electron_levels_in_the_gap_eV": {"HSE06": ["1.24: up, filled, 64% on Hf, 31% on S, 5% on Cl"], "r²SCAN+rVV10 with spin–orbit coupling": ["0.95: filled"]}, "nearest_atoms": ["Cl -0.93 0.53 1.59", "Hf 1.01 1.72 0.16", "Hf -0.99 -1.73 0.16", "Hf -2.85 1.65 -0.04", "Hf 2.89 -1.67 0.26", "S -0.84 2.52 -1.33", "S -2.60 -0.53 -1.34", "S 2.73 -3.61 -1.32", "S 4.50 -0.56 -1.32", "S -0.86 -3.63 -1.37", "S 2.72 2.57 -1.36", "S 0.91 -2.62 1.52", "S 2.72 0.52 1.53", "S -4.55 0.53 1.44", "S -2.73 3.67 1.44", "S -2.77 -2.64 1.53", "S 0.91 3.72 1.53"], "next_states_found": [{"higher_by_eV": {"HSE06": 0.0}, "net_spin_μB": 1, "structure": "One Cl lies 0.13 Å outwards and 0.07 Å sideways from a site of S, with 3 Hf at 2.68 (×2) and 2.73 Å. A site of S is empty, and around it Hf–Hf is 3.58 (×2) and 3.67 Å, against 3.65 Å in the perfect sheet. The two sites are 3.55 Å apart."}, {"higher_by_eV": {"HSE06": 0.08}, "net_spin_μB": 1, "structure": "One Cl lies 0.08 Å sideways from a site of S, with 3 Hf at 2.66 (×2) and 2.82 Å. A site of S is empty, and around it Hf–Hf is 4.21 (×2) and 4.39 Å, against 3.65 Å in the perfect sheet. The two sites are 3.56 Å apart."}]}], "lowest_neutral_shapes_of_the_search": [{"method": "r²SCAN+rVV10, roughly, in the small cell", "above_the_lowest_eV": 0.0, "net_spin_μB": 1, "structure": "One Cl lies 0.09 Å inwards and 0.07 Å sideways from a site of S, with 3 Hf at 2.64 (×2) and 2.79 Å. A site of S is empty, and around it Hf–Hf is 4.19 (×2) and 4.37 Å, against 3.63 Å in the perfect sheet. The two sites are 3.57 Å apart."}, {"method": "r²SCAN+rVV10, roughly, in the small cell", "above_the_lowest_eV": 0.05, "net_spin_μB": 3, "structure": "One Cl lies on a site of S, with 3 Hf at 2.67 (×2) and 2.76 Å. A site of S is empty, and around it Hf–Hf is 3.90 (×2) and 4.04 Å, against 3.63 Å in the perfect sheet. The two sites are 3.57 Å apart."}], "the_same_neutral_atoms_as_another_defect": {"lower_by_eV": {"HSE06": 0.0, "r²SCAN+rVV10": 0.07}, "method": "HSE06", "net_spin_μB": 1, "structure": "One Cl lies 0.12 Å sideways from a site of S, with 3 Hf at 2.60 and 2.76 (×2) Å. A site of S is empty, and around it Hf–Hf is 4.15, 4.21 and 4.25 Å, against 3.65 Å in the perfect sheet. The two sites are 3.65 Å apart, in one plane of atoms. The sheet bends by 0.2 Å across the cell."}, "run_times": ["r²SCAN+rVV10 single point in our DFT code (36 atoms): 14 s on 4 vCPUs (AMD EPYC).", "r²SCAN+rVV10 rough relaxations of the search, up to eight in turn, in our DFT code, 14 runs (35 atoms): 65 to 1,055 s each on 4 vCPUs (AMD EPYC 9755).", "relaxations with a learned potential, and not DFT (35 atoms): 2 s on one shared H100.", "r²SCAN+rVV10 single point in our DFT code, 5 runs (107 to 108 atoms): 43 to 181 s each on 16 vCPUs (AMD EPYC, AMD EPYC 9755).", "r²SCAN+rVV10 relaxation in our DFT code, 11 runs (107 atoms): 126 to 329 s each on 16 vCPUs (AMD EPYC 9755, Intel Xeon 6975P-C).", "HSE06 single point in our DFT code (108 atoms): 17 s on one H200.", "HSE06 relaxation in our DFT code, 9 runs (107 atoms): 17 to 29 s each on one H100.", "r²SCAN+rVV10 search for a lower electronic state in our DFT code, 7 runs (107 atoms): 349 to 860 s each on 16 vCPUs (AMD EPYC 9755, Intel Xeon 6975P-C).", "HSE06 search for a lower electronic state in our DFT code, 5 runs (107 atoms): 34 to 64 s each on one H100.", "screened hybrid single point in our DFT code (108 atoms): 38 s on one H200.", "screened hybrid single point with a search for a lower electronic state in our DFT code, 3 runs (107 atoms): 49 to 148 s each on one H100.", "rev-vdW-DF2 single point in our DFT code (108 atoms): 30 s on 16 vCPUs (AMD EPYC).", "rev-vdW-DF2 relaxation with a search for a lower electronic state in our DFT code, 3 runs (107 atoms): 346 to 493 s each on 16 vCPUs (AMD EPYC 9755).", "r²SCAN+rVV10 spin–orbit single point in our DFT code (108 atoms): 22 s on one H100.", "r²SCAN+rVV10 spin–orbit single point with a search for a lower electronic state in our DFT code, 3 runs (107 atoms): 37 to 61 s each on one H100."]}